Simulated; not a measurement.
{"formula": "K3PmSm2Se6", "space_group": "C2/m", "property": "refractive index and optical absorption", "method": {"name": "r²SCAN+rVV10 by independent particles, moved to HSE06's gap, without excitons, local fields, phonons or spin–orbit coupling", "program": "our DFT code", "known_error": "We have no test with 4f electrons held in the core, and in our tests on 54 other crystals with direct gaps over 1.2 eV, it missed the refractive index measured below the gap by 3% on average."}, "notes": ["The 4f electrons of Pm and Sm are held in the core, so every transition from or to them is missing, and the real crystal can absorb light below these onsets.", "The onsets share the error of HSE06's gap. In our tests on six semiconductors with 4f electrons in the core, HSE06's gap was narrower than the measured one, mostly an edge of absorption, by 0.35 eV on average and by up to 0.6.", "Coordinates of k are in the reciprocal axes of the conventional cell.", "The remaining notes are on the crystal's structure and ground state.", "Pm and Sm are calculated as trivalent, with their 4f electrons held in the core, so those moments and levels are left out. Their PAW files are pslibrary's, regenerated with an added f projector that was set by agreement with VASP.", "Sm's empty 4f level may really lie below the conduction band, and narrow the gap.", "The gap in r²SCAN+rVV10 is usually too narrow, unless a real 4f level lies inside it."], "values": {"refractive_index_at_long_wavelengths": 2.29, "electronic_permittivity": 5.26, "refractive_index_at_589_nm": 2.45, "refractive_index_at_589_nm_by_polarisation": {"perpendicular to the ab plane": 2.32, "along b": 2.51, "along a": 2.51}, "birefringence_at_long_wavelengths": 0.137, "birefringence_at_589_nm": 0.191, "abbe_number": 10, "onset_of_direct_absorption_at_1_per_μm_eV": 3.3, "onset_above_band_gap_eV": 0.66, "onset_of_direct_absorption_at_10_per_μm_eV": 3.42, "direct_absorption_at_589_nm_per_μm": 0, "efficiency_of_an_ideal_solar_cell_0.5_μm_thick_by_direct_absorption_percent": 1.8}, "structure": {"cell": {"a": 7.385, "b": 12.789, "c": 7.955, "beta": 108.03}, "sites": [["K", "2a", 0, 0, 0], ["K", "4g", 0, 0.3336, 0], ["Pm", "2d", 0, 0.5, 0.5], ["Sm", "4h", 0, 0.1667, 0.5], ["Se", "4i", 0.2359, 0, 0.7121], ["Se", "8j", 0.2383, 0.3326, 0.7123]], "relaxed_in": "r²SCAN+rVV10", "starting_structure": "a calculated one from the Alexandria database"}, "ground_state": {"method": "r²SCAN+rVV10", "program": "our DFT code", "energy_above_hull_meV_per_atom": 0, "magnetic_order_without_4f_moments": "none"}, "notes_on_the_results": {"notes": ["Every transition is moved up by 0.50 eV, which makes the least direct gap 3.10 eV, as in HSE06. The band gap in HSE06 is 2.64 eV, and without phonons nothing is absorbed between the two.", "The transition across r²SCAN+rVV10's least direct gap, at a point near k = (0, 0.85, 0), is forbidden or nearly so: its Kane energy 2|p|²/m is under 0.01 eV. The first transition at that point whose mean Kane energy is 1 eV or more lies 0.38 eV higher.", "Some polarisation reaches 1 per μm at 3.29 eV, and at 3.38 eV all of them do, a spread of 0.09 eV. The first polarisation lies along b and the last perpendicular to the ab plane, 90° apart.", "Up to 10 eV, the mean ε₂, smoothed by 0.1 eV, has peaks of 8.9 at 3.9 eV, 8.7 at 6.8 eV and 8.2 at 7.4 eV.", "Sunlight (AM1.5G) offers 4.6 mA/cm² above the band gap of 2.64 eV, of which a film 500 nm thick on a mirror, with no reflection at its front, absorbs 0.8 by direct transitions. With only the radiative loss of a perfect absorber with that gap, a film's efficiency would be 1.8%. With so indirect a gap a real film also absorbs with a phonon's help, as silicon does, and could be far more efficient."]}, "run_times": {"this_property": ["Our DFT code, HSE06 single point with band energies (12 atoms, 3×3×3 k-mesh, bands at 7 k-points): 3.2 min on 16 vCPUs (Intel Xeon).", "Our DFT code, r²SCAN+rVV10 single point with independent-particle optics (12 atoms, 48 k-points, 156 bands, k·p interpolation between the k-points): 3.1 min on 4 vCPUs (Intel Xeon).", "Our DFT code, r²SCAN+rVV10 single point with independent-particle optics (12 atoms, 48 k-points, 1 k-point for the optics, 42 empty bands): 58 s on 4 vCPUs (Intel Xeon).", "Together these used 67 vCPU-minutes."]}}